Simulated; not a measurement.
{"step": "Ta(CH3)2Cl2* → Ta(CH3)2Cl* + Cl*", "face": "Al₃Ta(110)", "about": "Part of a network of reactions for the thermal atomic layer deposition of Al3Ta on itself. The slab was cut from the crystal at rev-vdW-DF2's lattice (a = 3.846, c = 8.550 Å), and is 8.1 Å thick, with its lowest 57% of atoms held and Al outermost. In rev-vdW-DF2 it had the lowest surface energy of 23 endings of 9 low-index faces that aren't polar, each in its smallest cell, at chemical potentials midway between those of the film's equilibria with its two neighbouring solids. In rev-vdW-DF2's tests of this slab with Cl, CO and an adatom, a finer k-mesh than the energies' moved an energy of adsorption by up to 0.01 eV (0.7%), a wider cell (where the site was the same) by 0.01 eV (0.6%), and more held layers by 0.04 eV (2.3%), where the percentages are of those energies' mean size.", "method": "Plane-wave PAW DFT in our DFT code. rev-vdW-DF2 made the structures and vibrations, from starts that learned potentials proposed, and r²SCAN+rVV10, optB88-vdW and RPBE are single points on those structures. optB88-vdW is close kin to rev-vdW-DF2, so their agreement shows little, and RPBE has no dispersion, so it binds large fragments too weakly. A star marks what is adsorbed. Each fragment is alone in its cell on a clean face, where a film that grows is crowded and rough. Energies are electronic, with no zero-point energy unless they say so. The slab is Al66Ta18, with its lowest 48 atoms held, in a cell of 1.40 nm² by 25 Å, with a dipole correction. Its k-mesh is 2×2 shifted for structures and 3×3 for energies, which are extrapolated from a Gaussian smearing of 0.2 eV. Each energy had a search for lower electronic states. rev-vdW-DF2's also tested for a magnet, and the other methods have spin only where it found one. Wavenumbers are with the slab held still, so by the reduced mass the stretch of a bond to one of its atoms is too low, by up to about half where that atom is much the lighter. Reactants and products are each at their lowest found, and apart, from runs that aren't among those timed here. Atoms count as bonded within 1.22 times the sum of their covalent radii plus 0.1 Å, and hollows of different stacking aren't told apart.", "search": "The learned potential PET-MAD began 18 scans and 40 guesses with the bonds half made, and refined the lowest, which it also tried at 24 other places. Another learned potential climbed from 32 copies of the lowest tops. DFT tried 3 of the lowest paths, and a lower one may exist. Moves between sites and conformers are taken to be faster than the step. One calculator jumped between all these structures, which is the likely cause of any warning on its trajectory's energy.", "known_errors": ["Against 15 barriers of small molecules on Ru, Rh, Ir and NiAl, derived from measurements (three are those of functionals that match molecular beams, one of them RPBE), the mean absolute error was 0.41 eV (46% of the mean size) in rev-vdW-DF2, 0.50 (55%) in r²SCAN+rVV10, 0.35 (39%) in optB88-vdW and 0.16 (18%) in RPBE. On average rev-vdW-DF2 put the 7 from the gas 0.56 eV (77%) too low, the 5 splittings on the surface 0.29 eV (31%) too low and the 3 recombinations 0.28 eV (22%) too high. In rev-vdW-DF2, 29 differences between them of over 0.2 eV (0.87 on average) were 58% off, and 86% had the right sign. So rev-vdW-DF2 missed our pass mark (0.2 eV and 25%, with differences under 50% off and 85% right in sign). RPBE met it. Trends between faces are barely tested. No measured case had a halogen, a precursor or a large ligand, or was on Mo or a silicide.", "In all 26 whole reactions that were checked against tabulated enthalpies (of metal halides, carbonyls and RuO₄), all four methods put the way from the gaseous precursor to the film too far uphill, by a mean 1.6 to 1.9 eV a molecule (47% to 57% of the mean size). Their spread doesn't show this error, and how it's shared among the steps is unknown.", "A random 162 steps were searched again on PET-MAD alone, about three times as hard and from another seed. In rev-vdW-DF2 its top was over 0.1 eV lower (about 14% of a typical barrier) in 24, and that much higher in 11. Only 10 of the lower ones were converged saddles that lead to the products, and those were at most 0.5 eV lower.", "As a test of the program alone, VASP made r²SCAN+rVV10 single points on the same structures for 1099 steps of smaller fragments without spin. Its barriers differed from our DFT code's by a mean 0.004 eV (0.6% of their mean size), and by at most 0.03."], "outcome": "The top is a saddle that was converged on DFT's forces, with a negative curvature along its mode. DFT relaxations from its two sides gave the structures before and after it. Those could stop at 0.05 eV/Å, so either may be a shelf and no true minimum.", "top_above_the_reactants_eV": {"rev-vdW-DF2": 0.53, "r²SCAN+rVV10": 0.58, "optB88-vdW": 0.5, "RPBE": 0.45, "range": "0.13 eV, 25% of their mean size (0.08 eV without RPBE)"}, "reaction_energy_eV": {"rev-vdW-DF2": 0.26, "r²SCAN+rVV10": 0.31, "optB88-vdW": 0.25, "RPBE": 0.13, "range": "0.18 eV, 76% of their mean size (0.06 eV without RPBE)", "signs": "agree"}, "rates": {"about": "By transition-state theory, at kT/h over the highest in free energy of the top and the two sides, with no tunnelling, diffusion or count of equivalent paths. Where two fragments meet, a constant is per site, and is to be multiplied by both coverages. The adsorbate's atoms vibrate harmonically on a rigid slab, with imaginary modes and those under 50 cm⁻¹ raised to that, which understates the entropy of what is loosely bound.", "°C": [200, 300, 400], "forward": {"rev-vdW-DF2_zero_point_change_to_the_top_eV": -0.02, "rev-vdW-DF2_prefactor_over_the_top_at_300_°C_per_s": "5.9e+12", "log10_rate_constant_per_s": {"rev-vdW-DF2": [7.3, 8.3, 9.0], "r²SCAN+rVV10": [6.8, 7.9, 8.6], "optB88-vdW": [7.6, 8.5, 9.2], "RPBE": [8.2, 9.0, 9.6], "range": [1.4, 1.1, 1.0], "range_without_RPBE": [0.8, 0.6, 0.6]}}, "backward": {"rev-vdW-DF2_zero_point_change_to_the_top_eV": 0.01, "rev-vdW-DF2_prefactor_over_the_top_at_300_°C_per_s": "1.5e+12", "log10_rate_constant_per_s": {"rev-vdW-DF2": [9.2, 9.7, 10.1], "r²SCAN+rVV10": [9.2, 9.8, 10.1], "optB88-vdW": [9.3, 9.8, 10.2], "RPBE": [8.6, 9.2, 9.6], "range": [0.7, 0.6, 0.6], "range_without_RPBE": [0.1, 0.1, 0.1]}}}, "in_rev-vdW-DF2": {"apart": {"Ta(CH3)2Cl2*": "Ta to 4 Al and 1 Ta; C to 1 Al (×2); Cl to 1 Al (×2)", "Ta(CH3)2Cl*": "Ta to 4 Al and 1 Ta; C to 1 Al (×2); Cl to 1 Al", "Cl*": "Cl to 2 Al"}, "along_the_path": {"before": {"eV_against_the_top_on_the_structures_mesh": -0.52, "parting_Ta1–Cl11_Å": 2.47, "bonded": "Ta to 4 Al and 1 Ta; C to 1 Al (×2); Cl to 1 Al (×2)"}, "top": {"eV_against_the_top_on_the_structures_mesh": 0.0, "parting_Ta1–Cl11_Å": 3.44, "bonded": "Ta to 4 Al and 1 Ta; C to 1 Al (×2); Cl to 1 Al (×2)"}, "after": {"eV_against_the_top_on_the_structures_mesh": -0.22, "parting_Ta1–Cl11_Å": 5.13, "bonded": "Ta to 4 Al and 1 Ta; C to 1 Al (×2); Cl to 1 Al (×2)"}}, "at_the_top": {"bonds_to_the_slab_Å": {"Ta1–Ta(s)": [2.61], "Ta1–Al(s)": [2.73, 2.8, 2.84, 3.03], "C2–Al(s)": [2.21], "C6–Al(s)": [2.16], "Cl10–Al(s)": [2.46], "Cl11–Al(s)": [2.33]}, "own_bonds_Å": {"Ta1–C2": 2.33, "Ta1–C6": 2.4, "Ta1–Cl10": 2.54}, "bader_charge_e": -2.25, "bader_charges_e": {"Ta1": 0.62, "C2": -0.73, "C6": -0.7, "Cl10": -0.74, "Cl11": -0.81}, "work_function_eV": {"clean": 4.01, "with_it": 4.15}, "d_band_centre_of_the_bonded_atoms_when_clean_eV": 0.47, "largest_move_of_a_slab_atom_Å": 0.2, "wavenumbers_cm-1": "82i 54 67 74 109 125 147 177 186 209 224 248 258 263 312 387 397 535 577 634 701 1207 1219 1318 1343 1373 1400 2764 2828 2907 2914 2984 2991", "structure_Å": "Ta1 0.00 0.00 1.31; C2 1.35 -1.67 2.22; H3 0.76 -1.33 3.10; H4 2.39 -1.34 2.37; H5 1.32 -2.77 2.34; C6 -1.34 1.73 2.28; H7 -1.33 2.84 2.31; H8 -2.27 1.39 2.77; H9 -0.49 1.49 2.96; Cl10 -1.89 -1.30 2.39; Cl11 2.97 1.43 2.30; Ta(s) -0.30 -0.14 -1.28; Al(s) 1.10 -2.28 0.10; Al(s) -1.66 2.00 0.16; Al(s) -1.68 -2.21 0.11; Al(s) 1.09 2.16 0.05; Al(s) 3.79 1.98 0.20"}}, "run_times": ["a search for a fragment's poses with the learned potential PET-MAD (95 atoms): 717 s on 16 vCPUs (AMD EPYC).", "a search for a step's saddles with the learned potential PET-MAD (95 atoms): 1,047 s on 16 vCPUs (AMD EPYC).", "rev-vdW-DF2 search for a saddle and its ends in our DFT code, with the learned potential PET-MAD choosing the steps, 2 runs (95 atoms): 386 to 2,380 s each on 16 vCPUs (AMD EPYC, Intel Xeon).", "rev-vdW-DF2 relaxation of a slab in our DFT code (84 atoms): 35 s on 16 vCPUs (AMD EPYC).", "rev-vdW-DF2 single point on a slab in our DFT code, with a search for lower electronic states, 3 runs (84 to 95 atoms): 18 to 293 s each on 16 vCPUs (AMD EPYC).", "r²SCAN+rVV10 single point on a slab in our DFT code, with a search for lower electronic states, 2 runs (84 to 95 atoms): 126 to 433 s each on 16 vCPUs (AMD EPYC, Intel Xeon).", "optB88-vdW single point on a slab in our DFT code, with a search for lower electronic states, 2 runs (84 to 95 atoms): 29 to 48 s each on 16 vCPUs (AMD EPYC).", "RPBE single point on a slab in our DFT code, with a search for lower electronic states, 2 runs (84 to 95 atoms): 28 to 146 s each on 16 vCPUs (AMD EPYC, Intel Xeon).", "searches for saddles and their ends with a learned potential, and not DFT (95 atoms): 49 s on one shared H100.", "rev-vdW-DF2 force constants of an adsorbate by finite differences in our DFT code, 2 runs (95 atoms): 627 to 2,138 s each on 16 vCPUs (AMD EPYC, Intel Xeon)."]}